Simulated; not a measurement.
{"film": "amorphous InGaZnO₄ of low density (5.53 g/cm³)", "defect": "an added O₂ molecule", "method": "Plane-wave PAW DFT in our DFT code, at the one k-point (¼, ¼, ¼) and at the film's own fixed lattice. r²SCAN found the structures, with the middle of a smooth cutoff at 330 eV in the searches and then at 540 eV. HSE06, DD-PBE0 and HISS are single points at those structures, at 510 eV. DD-PBE0 has 1/ε∞ = 0.292 of exact exchange, by the film's calculated ε∞, and HISS is a double range-separated hybrid. An even number of electrons was relaxed without spin, and then tested for a lower magnetic state in r²SCAN, but not in the hybrids. \"HSE06, relaxed\" is no single point, but has each structure converged again in HSE06. At each charge DFT relaxed starting structures about the site. Where a first round of those gave a form of the wanted sort, with an even number of electrons, a learned potential proposed more. The lowest form of that sort was taken, which needn't be the lowest in the cell. Where hops were searched, it then settled, step by step, into any lower minimum that it reaches with its charge kept, either over less than 0.2 eV or, if that minimum is no hop away, by a way no higher than its lowest hop. The film wasn't annealed about it. The two added O stay bonded: as a molecule at 0, a superoxide at −1 and a peroxide at −2. Unlike other even forms, the molecule was relaxed with spin, as a triplet, and has to keep at least 1.4 of its spin of 2 on its own atoms. Two separate added O may lie lower, and so may the charge −4, as two oxide ions. The first starts lay within about 3.5 Å of the chosen O, and were followed wherever they relaxed to. No dispersion correction was added, which would lower a molecule's energy in the film. Its turning and rattling are treated as harmonic vibrations, which is crude in a wide void. A formation energy has the Fermi level at the same method's conduction edge, counts O from ½O₂ at rest, and has Kumagai and Oba's correction for a charge's images. A level (q/q′) is the Fermi level at which those charges' lowest forms tie. Unless they say otherwise, levels are counted from the same method's conduction edge in the perfect cell, with its atoms at rest, so a positive one is in the band. The valence edge is that cell's highest filled level, and a level under it means that the holes would rather be in the band. Two charges' forms may lie at different places, and what is calculated from both then includes the energy of that move. A site that has no such form, as one that traps nothing, has no value. Two sites that lead to one form count once. Each quantity is over the sites that have it in all the methods shown, if there are at least four, and a method that lacks over a fifth of its sites isn't shown. Any groups are by the metals about the defect's anion, or for a level or a filling about the O that was taken out.", "film's_making": "The film is modelled by 8 cubic, periodic and stoichiometric cells of 168 atoms, with no surface and no hydrogen of their own. A learned potential cooled each from a melt, at 10 K/ps from 1,900 to 700 K, in a swollen box that it then released, which left it less dense, with wider voids. r²SCAN relaxed the cells to zero pressure, though a cube keeps a shear stress of about 1 GPa, and aged them: it put a vacancy (neutral, and +2) or a proton at each O, or a hydride beside each metal atom, relaxed, undid that and relaxed again, and kept any form that was over 0.04 eV lower with no O–O or metal–metal bond. A wider search can still find lower ones. A sputtered or ALD film isn't made so, and its structure may differ.", "known_errors": {"levels": "At 30 sites of ten such defects in three compositions, r²SCAN's search was repeated with up to twice the starts and other random shakes. Of their 55 forms, 51 kept their energy within 0.05 eV. The other four differed by 0.3 to 0.5 eV (20 to 35% of r²SCAN's mean gap), two each way, so a search can miss a lower form. In cells four times as large, relaxed again in r²SCAN at the lower cutoff and with no new search, 55 formation energies moved by 0.13 eV, and 39 levels by 0.12 (root mean squares; both about 9% of that gap). Those of charged added O, of two holes and of two trapped electrons moved by up to 0.5. At the same structures, 16 r²SCAN levels differed in VASP by 0.04 eV, and 47 formation energies by 0.08 (root mean squares; 3 and 6% of that gap). From each method's conduction edge, 27 two-electron levels of added O, and of N, F or Cl in an O's place, lay on average 0.60 eV higher in r²SCAN than in the RPA with G₀W₀'s edge, and 0.42 higher in HSE06 (20 and 14% of G₀W₀'s gap). DD-PBE0's and HISS's differed from the RPA's by 2 and 4% of it (root mean squares)."}, "lab_check": {"levels": "No energy or level of this defect in an amorphous film was compared with a measurement, so those and their trends with composition are unchecked. We found no sound measured energy of a peroxide of In, Ga or Zn. In crystals, the enthalpies of making Li₂O₂, SrO₂ and BaO₂ from their metals' oxides and O₂ were compared with measured ones, at 298 K and with r²SCAN's harmonic modes. HSE06's were too high by 0.29 eV for each added O (a root mean square; 49% of their size), which misses our bar of 0.2 eV, DD-PBE0's by 49%, HISS's by 41% and r²SCAN's by 27%. HSE06's changes between metals were off by 17% of the measured changes, within our bar of 50%. HSE06's gap of amorphous InGaZnO₄ is 21% under measured ones, and DD-PBE0's and HISS's are 8 to 9% over."}, "density_g/cm³": 5.53, "sites": "8 in 8 cells, each an O that was chosen beside its cell's widest void", "of_which_had_their_hops_searched,_and_so_could_settle_lower": 8, "mean_gap_eV": {"r²SCAN": 1.37, "HSE06": 2.52, "DD-PBE0": 3.63, "HISS": 3.42, "HSE06, relaxed": 2.6}, "sites_with_a_form_from_r²SCAN's_search,_by_charge": {"0": 8, "−1": 8, "−2": 8}, "sites_with_both_even_charges,_by_the_stablest_at_the_conduction_edge": {"r²SCAN": {"−2": 5, "0": 2, "−1": 1}, "HSE06": {"−2": 7, "−1": 1}, "DD-PBE0": {"−2": 8}, "HISS": {"−2": 8}, "HSE06, relaxed": {"−2": 7, "−1": 1}}, "the level (0/−2) from the conduction edge, in eV": {"sites": 8, "mean": {"r²SCAN": -0.19, "HSE06": -0.34, "DD-PBE0": -0.79, "HISS": -0.72, "HSE06, relaxed": -0.37}, "standard_deviation": {"r²SCAN": 0.24, "HSE06": 0.27, "DD-PBE0": 0.27, "HISS": 0.27, "HSE06, relaxed": 0.27}, "least": {"r²SCAN": -0.54, "HSE06": -0.72, "DD-PBE0": -1.18, "HISS": -1.11, "HSE06, relaxed": -0.76}, "most": {"r²SCAN": 0.1, "HSE06": 0.0, "DD-PBE0": -0.43, "HISS": -0.36, "HSE06, relaxed": -0.03}}, "the level (0/−1) from the conduction edge, in eV": {"sites": 8, "mean": {"r²SCAN": -0.24, "HSE06": -0.44, "DD-PBE0": -0.9, "HISS": -0.88, "HSE06, relaxed": -0.46}, "standard_deviation": {"r²SCAN": 0.33, "HSE06": 0.4, "DD-PBE0": 0.42, "HISS": 0.46, "HSE06, relaxed": 0.4}, "least": {"r²SCAN": -0.85, "HSE06": -1.1, "DD-PBE0": -1.58, "HISS": -1.59, "HSE06, relaxed": -1.12}, "most": {"r²SCAN": 0.19, "HSE06": 0.12, "DD-PBE0": -0.32, "HISS": -0.23, "HSE06, relaxed": 0.1}}, "the level (−1/−2) from the conduction edge, in eV": {"sites": 8, "mean": {"r²SCAN": -0.14, "HSE06": -0.24, "DD-PBE0": -0.68, "HISS": -0.56, "HSE06, relaxed": -0.27}, "standard_deviation": {"r²SCAN": 0.25, "HSE06": 0.26, "DD-PBE0": 0.25, "HISS": 0.26, "HSE06, relaxed": 0.26}, "least": {"r²SCAN": -0.58, "HSE06": -0.65, "DD-PBE0": -1.07, "HISS": -0.92, "HSE06, relaxed": -0.66}, "most": {"r²SCAN": 0.22, "HSE06": 0.18, "DD-PBE0": -0.25, "HISS": -0.18, "HSE06, relaxed": 0.16}}, "the correlation energy U, which is the second electron's level less the first's, in eV": {"sites": 8, "mean": {"r²SCAN": 0.1, "HSE06": 0.2, "DD-PBE0": 0.22, "HISS": 0.32, "HSE06, relaxed": 0.19}, "standard_deviation": {"r²SCAN": 0.33, "HSE06": 0.41, "DD-PBE0": 0.44, "HISS": 0.53, "HSE06, relaxed": 0.41}, "least": {"r²SCAN": -0.3, "HSE06": -0.44, "DD-PBE0": -0.51, "HISS": -0.68, "HSE06, relaxed": -0.46}, "most": {"r²SCAN": 0.62, "HSE06": 0.75, "DD-PBE0": 0.8, "HISS": 0.96, "HSE06, relaxed": 0.74}}, "the formation energy at charge 0, in eV": {"sites": 8, "mean": {"r²SCAN": 0.11, "HSE06": 0.47, "DD-PBE0": 0.46, "HISS": 0.44, "HSE06, relaxed": 0.46}, "standard_deviation": {"r²SCAN": 0.24, "HSE06": 0.34, "DD-PBE0": 0.33, "HISS": 0.32, "HSE06, relaxed": 0.33}, "least": {"r²SCAN": -0.17, "HSE06": 0.04, "DD-PBE0": 0.03, "HISS": 0.01, "HSE06, relaxed": 0.03}, "most": {"r²SCAN": 0.55, "HSE06": 1.07, "DD-PBE0": 1.05, "HISS": 1.02, "HSE06, relaxed": 1.04}}, "the formation energy at charge −1, in eV": {"sites": 8, "mean": {"r²SCAN": -0.12, "HSE06": 0.03, "DD-PBE0": -0.44, "HISS": -0.44, "HSE06, relaxed": 0.0}, "standard_deviation": {"r²SCAN": 0.31, "HSE06": 0.32, "DD-PBE0": 0.33, "HISS": 0.37, "HSE06, relaxed": 0.33}, "least": {"r²SCAN": -0.78, "HSE06": -0.59, "DD-PBE0": -1.08, "HISS": -1.13, "HSE06, relaxed": -0.64}, "most": {"r²SCAN": 0.27, "HSE06": 0.51, "DD-PBE0": 0.03, "HISS": 0.02, "HSE06, relaxed": 0.47}}, "the formation energy at charge −2, in eV": {"sites": 8, "mean": {"r²SCAN": -0.26, "HSE06": -0.2, "DD-PBE0": -1.12, "HISS": -1.0, "HSE06, relaxed": -0.28}, "standard_deviation": {"r²SCAN": 0.42, "HSE06": 0.41, "DD-PBE0": 0.42, "HISS": 0.45, "HSE06, relaxed": 0.42}, "least": {"r²SCAN": -1.01, "HSE06": -0.94, "DD-PBE0": -1.86, "HISS": -1.76, "HSE06, relaxed": -1.02}, "most": {"r²SCAN": 0.24, "HSE06": 0.34, "DD-PBE0": -0.6, "HISS": -0.4, "HSE06, relaxed": 0.26}}}